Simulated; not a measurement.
{"material": "SnP", "space_group": "Fm-3m (225)", "method": "Plane-wave PAW DFT in our DFT code, on a perfect, fully ordered crystal, which may really be disordered, or stable only at another pressure or temperature. The main method, r²SCAN, relaxed it at 0 K within its space group, and searched its primitive cell for a lower electronic or magnetic state. Its Fermi surface is in r²SCAN, PBEsol, LAK (the meta-GGA of Lebeda, Aschebrock and Kümmel), HSE06 and r²SCAN with spin–orbit coupling, all from that structure and any moments, with no further search. Spin–orbit coupling is left out unless it's named. The interpolated bands were cut into sheets at a row of energies, for a thermal mean at 295 K, and Chambers's formula was summed over the electrons' semiclassical orbits on them, without magnetic breakdown. Except in any section on phonons, the scattering isn't calculated. Every state is assumed to have either the same mean free path λ or the same relaxation time, whose size then cancels from the weak-field Hall coefficient.", "definitions": "The Hall tensor R is that of E = (R B) × J, and is negative for electrons. Its mean is a third of its trace. The Hall density is 1/|eR|, from that mean, and counts the carriers only for a single round pocket. ρλ is the resistivity times an equal path, and its mean is that of the mean conductivity. The Hall mobility is the size of the mean R over the mean resistivity, so in an anisotropic metal it mixes directions. It's left out where the anisotropy is extreme, or puts it above the mobility for every choice of axes. The ballistic conductance is per area of the named plane. x lies along a, y in the plane of a and b, and z at right angles to both.", "tests": "Our tests, as shares of a Hall tensor's largest component (or of 0.5e-10 m³/C, if that is more), for assumed scattering: in the main method, finer meshes and sheets moved about 4,000 metals' tensors at 0 K by a median 0.3%, about one in 100 by over 10%, and the worst by 56%. Our own sum over the triangles stands in for the orbits where the usual sheets failed, where ρλ differs over tenfold between directions, or where the tensors at 0 and 295 K lie very far apart. In PBEsol, VASP with BoltzTraP2 repeated 131 cells of up to 8 atoms within a median 2.5% for equal paths and 5% for equal times, though a tenth were over about 20% off, and the worst 73%. The finer settings moved the mean transverse magnetoresistance at 100 T nm by a median 0.3% of itself and up to 20%, where it's over 0.001%. HSE06's k-mesh is twice as coarse as the others', and neither it nor the phonons' meshes were tested.", "lab_check": "Our Hall coefficients missed their lab check, which was fixed beforehand for equal paths. In 15 nonmagnetic compounds at room temperature, two of them silicides and none an aluminide, the main method's differed from the measured ones by a median 59%, with one sign wrong, and 5 of 14 elements' signs were wrong too. For equal times the compounds' differed by 57%, with no sign wrong. With the phonons' own scattering they differed by 39%, with no sign wrong, in the 14 that gave a value. Most of the measurements are of films or were read off figures, and three doubtful ones were left out. Other studies of three of our worst misses, which we looked for only afterwards, differ from those used by up to tenfold and lie nearer to ours, so these figures may overstate our errors up to twofold.", "series": ["The P–Sn system: Hall coefficients", "Crystals in Fm-3m with 1 P and 1 X in the primitive cell: Hall coefficients", "Crystals in Fm-3m with 1 Sn and 1 X in the primitive cell: Hall coefficients"], "with_the_phonons'_scattering": {"method": "The linearised Boltzmann equation was solved at 295 K, at each functional's own 0 K lattice and without spin–orbit coupling, with harmonic phonons and their couplings from density-functional perturbation theory. It leaves out thermal expansion, anharmonicity, defects and all other scattering. The mean free path is ρλ over the resistivity, averaged over three axes.", "by_method": {"r²SCAN": {"Hall_coefficient_1e-10_m3_C": -2.34, "resistivity_uohm_cm": 9.08, "mean_free_path_nm": 10.1, "Hall_mobility_cm2_V_s": 26.0, "cell_lengths_A": [5.552, 5.552, 5.552]}, "PBEsol": {"Hall_coefficient_1e-10_m3_C": -2.0, "resistivity_uohm_cm": 6.89, "mean_free_path_nm": 12.9, "Hall_mobility_cm2_V_s": 29.0, "cell_lengths_A": [5.514, 5.514, 5.514]}, "RPBE": {"Hall_coefficient_1e-10_m3_C": -2.27, "resistivity_uohm_cm": 10.8, "mean_free_path_nm": 8.7, "Hall_mobility_cm2_V_s": 21.0, "cell_lengths_A": [5.634, 5.634, 5.634]}}, "the_resistivity's_lab_check": "This method missed its lab check. At room temperature the main method differed from the measured phonon-limited resistivities of 10 compounds by a factor of 1.6 on average (7 too low). Studies of one compound can differ by 70%. It differed from 16 less certain values, most of which include defects' resistance, by a factor of 1.9 on average (15 too low)."}, "Hall_coefficient_at_295_K_for_assumed_scattering_1e-10_m3_C": {"r²SCAN": {"equal_mean_free_paths": -2.37, "equal_relaxation_times": -1.92}, "PBEsol": {"equal_mean_free_paths": -2.32, "equal_relaxation_times": -1.82}, "LAK": {"equal_mean_free_paths": -2.42, "equal_relaxation_times": -2.06}, "HSE06": {"equal_mean_free_paths": -2.37, "equal_relaxation_times": -1.92}, "r²SCAN with spin–orbit coupling": {"equal_mean_free_paths": -2.36, "equal_relaxation_times": -1.9}}, "its_mean_for_equal_paths": {"sign": "All 5 methods with a value have it negative, though they share that assumption.", "range_across_methods_1e-10_m3_C": 0.1, "as_percent_of_their_mean_size": 4.2}, "from_that_mean": {"r²SCAN": {"sign": "as of electrons", "Hall_density_1e22_per_cm3": 2.64, "Hall_density_per_atom": 0.564, "Hall_mobility_for_each_nm_of_path_cm2_V_s": 2.58}, "PBEsol": {"sign": "as of electrons", "Hall_density_1e22_per_cm3": 2.69, "Hall_density_per_atom": 0.575, "Hall_mobility_for_each_nm_of_path_cm2_V_s": 2.57}, "LAK": {"sign": "as of electrons", "Hall_density_1e22_per_cm3": 2.58, "Hall_density_per_atom": 0.551, "Hall_mobility_for_each_nm_of_path_cm2_V_s": 2.58}, "HSE06": {"sign": "as of electrons", "Hall_density_1e22_per_cm3": 2.63, "Hall_density_per_atom": 0.563, "Hall_mobility_for_each_nm_of_path_cm2_V_s": 2.58}, "r²SCAN with spin–orbit coupling": {"sign": "as of electrons", "Hall_density_1e22_per_cm3": 2.64, "Hall_density_per_atom": 0.565, "Hall_mobility_for_each_nm_of_path_cm2_V_s": 2.58}}, "by_band_in_r²SCAN_for_equal_paths": {"about": "The bands near the Fermi level, upwards in energy, but for those with next to no part. Two that a screw axis sticks together on a face of the zone count as one.", "bands": [{"percent_of_the_conductivity": 100.0, "part_of_the_mean_Hall_coefficient_1e-10_m3_C": -2.37}]}, "magnetoresistance": {"about": "The rise of the resistivity in a field, in % and to no finer than 0.001, for equal paths. It depends only on the field times the path. A mean is over fields and currents along x, y and z. These values have no lab check.", "transverse_mean": {"r²SCAN": {"100 T nm": 0.18, "1000 T nm": 7.8}, "PBEsol": {"100 T nm": 0.21, "1000 T nm": 8.6}, "LAK": {"100 T nm": 0.15, "1000 T nm": 6.8}, "HSE06": {"100 T nm": 0.18, "1000 T nm": 7.7}, "r²SCAN with spin–orbit coupling": {"100 T nm": 0.18, "1000 T nm": 7.9}}, "longitudinal_mean": {"r²SCAN": {"100 T nm": 0.047, "1000 T nm": 2.9}, "PBEsol": {"100 T nm": 0.056, "1000 T nm": 3.4}, "LAK": {"100 T nm": 0.038, "1000 T nm": 2.5}, "HSE06": {"100 T nm": 0.047, "1000 T nm": 3.0}, "r²SCAN with spin–orbit coupling": {"100 T nm": 0.048, "1000 T nm": 3.0}}}, "Fermi_surface": {"r²SCAN": {"rho_lambda_1e-16_ohm_m2": 9.18, "mean_speed_1e5_m_s": 14.5, "ballistic_conductance_1e15_S_m2": {"(001)": 0.727, "(110)": 0.831, "(111)": 0.875}}, "PBEsol": {"rho_lambda_1e-16_ohm_m2": 9.02, "mean_speed_1e5_m_s": 14.2, "ballistic_conductance_1e15_S_m2": {"(001)": 0.743, "(110)": 0.847, "(111)": 0.891}}, "LAK": {"rho_lambda_1e-16_ohm_m2": 9.38, "mean_speed_1e5_m_s": 14.2, "ballistic_conductance_1e15_S_m2": {"(001)": 0.71, "(110)": 0.812, "(111)": 0.855}}, "HSE06": {"rho_lambda_1e-16_ohm_m2": 9.19, "mean_speed_1e5_m_s": 15.6, "ballistic_conductance_1e15_S_m2": {"(001)": 0.729, "(110)": 0.831, "(111)": 0.873}}, "r²SCAN with spin–orbit coupling": {"rho_lambda_1e-16_ohm_m2": 9.18, "mean_speed_1e5_m_s": 14.5, "ballistic_conductance_1e15_S_m2": {"(001)": 0.727, "(110)": 0.831, "(111)": 0.876}}}, "at_0_K": {"Hall_coefficient_1e-10_m3_C": {"r²SCAN": {"equal_mean_free_paths": -2.37, "equal_relaxation_times": -1.92}}, "largest_change_of_a_component_with_finer_meshes_and_sheets_in_r²SCAN": {"equal_mean_free_paths": {"1e-10_m3_C": 0.001, "percent_of_the_largest_component": 0.0}, "equal_relaxation_times": {"1e-10_m3_C": 0.003, "percent_of_the_largest_component": 0.1}}}, "copper_calculated_likewise": {"Hall_coefficient_at_295_K_1e-10_m3_C": {"with_the_phonons'_scattering": {"r²SCAN": -0.399, "PBEsol": -0.389, "RPBE": -0.477}, "equal_mean_free_paths": {"r²SCAN": -0.357, "PBEsol": -0.358, "LAK": -0.35, "HSE06": -0.375}, "equal_relaxation_times": {"r²SCAN": -0.452, "PBEsol": -0.453, "LAK": -0.444, "HSE06": -0.472}}, "transverse_magnetoresistance_at_100_T_nm_percent": {"r²SCAN": 0.027, "PBEsol": 0.027, "LAK": 0.027, "HSE06": 0.028}}, "structure_in_r²SCAN": {"conventional_cell": {"lengths_A": [5.5516, 5.5516, 5.5516], "angles_deg": [90.0, 90.0, 90.0]}, "primitive_vectors_A": [[0.0, 2.7758, 2.7758], [2.7758, 0.0, 2.7758], [2.7758, 2.7758, 0.0]], "fractional_sites": [["Sn", 0.0, 0.0, 0.0], ["P", 0.5, 0.5, 0.5]]}, "run_times": ["r²SCAN relaxation of the crystal, with a search for lower electronic states, in our DFT code (2 atoms): 10 s on 32 vCPUs (AMD EPYC).", "r²SCAN Fermi sheets at 295 K, with their orbits in a magnetic field, in our DFT code (2 atoms): 38 s on 16 vCPUs (Intel Xeon).", "r²SCAN Fermi sheets at 0 K, with their orbits in a magnetic field, in our DFT code, 2 runs (2 atoms): 5 to 16 s each on 16 vCPUs (AMD EPYC, Intel Xeon).", "PBEsol Fermi sheets at 295 K, with their orbits in a magnetic field, in our DFT code (2 atoms): 19 s on 16 vCPUs (AMD EPYC).", "LAK Fermi sheets at 295 K, with their orbits in a magnetic field, in our DFT code (2 atoms): 26 s on 16 vCPUs (AMD EPYC).", "HSE06 Fermi sheets at 295 K, with their orbits in a magnetic field, in our DFT code (2 atoms): 36 s on 16 vCPUs (Intel Xeon).", "r²SCAN with spin–orbit coupling Fermi sheets at 295 K, with their orbits in a magnetic field, in our DFT code (2 atoms): 70 s on 16 vCPUs (Intel Xeon).", "r²SCAN phonons and their Hall coefficient, in our DFT code (2 atoms): 245 s on 32 vCPUs (AMD EPYC 9755).", "PBEsol relaxation of the crystal, with a search for lower electronic states, in our DFT code (2 atoms): 45 s on 32 vCPUs (Intel Xeon).", "PBEsol phonons and their Hall coefficient, in our DFT code (2 atoms): 140 s on 32 vCPUs (AMD EPYC 9755).", "RPBE relaxation of the crystal, with a search for lower electronic states, in our DFT code (2 atoms): 53 s on 32 vCPUs (Intel Xeon).", "RPBE phonons and their Hall coefficient, in our DFT code (2 atoms): 228 s on 32 vCPUs (AMD EPYC 9755)."]}